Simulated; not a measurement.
{"material": "amorphous SiO₂/largely crystalline HfO₂ with an oxide layer of 50% B and 50% Lu", "family": "dipole layers between amorphous silica and largely crystalline hafnia", "design": {"dopant": "B", "codopant": "Lu", "share": 50}, "added_cations_1e14_per_cm2": {"B": 3.63, "Lu": 3.63}, "method": "Learned potentials made this structure. NEP89 quenched the two films, and PET-MAD relaxed them, and then, with every mass set to 25 u, melted the middle of the stack at 5000 K, held it at 3200 K for 4.5 ps, cooled it to 1400 K in 9 ps and then to 100 K, and relaxed it. r²SCAN at 500 eV (PAW, Γ point, dipole correction) then relaxed it for up to 12 steps, towards 0.12 eV/Å. Atoms tagged 0 stayed where the potentials put them, and those tagged 2 moved as one body. The undoped stacks' and crystalline oxides' values were calculated beforehand in the DFT code, with the same PAW files. A threshold shift is the vacuum step of a blank, which is the same stack with a layer of HfO₂, less this stack's.", "check_against_measurements": "This method missed its check: for six elements, differences between mean shifts were 0.32 V off, where 0.25 was allowed and predicting no change gives 0.44. That supports a large change's direction, and not its size. The other quantities are unchecked. No measured shift was compared for B. No measured shift was compared for Lu.", "limits": "There is no silicon channel, gate metal or fixed charge, and the layer was put at the interface by hand. The potentials have no explicit long-range electrostatics. PET-MAD's energies favour large dipoles more than r²SCAN's do, so it probably exaggerates differences between layers. The slab's free faces can set its gap. The melt's height is fixed by an assumed volume for each oxide, which the added thickness mostly repeats.", "note": "This is one small glass. Its step scatters from glass to glass by 0.6 to 1.2 V, depending on the layer, so only the mean of many is a prediction. A state's shares are as the DFT code divides it among the atoms, and another division would give other shares.", "zero_of_the_shifts": "The blank only adds HfO₂ to HfO₂, which should shift nothing, yet its vacuum step lies 0.26 ± 0.05 V from that of the stack with no layer, for an unknown cause. So the zero of these shifts is unsure by about that much, and those from the blank were mostly more negative than the measured ones. This layer's mean shift is negative from the blank and positive from the stack with no layer, so the calculation doesn't show which way it moves a threshold.", "threshold_shift_of_all_cells_V": {"mean": -0.141, "standard_error": 0.079, "cells": 125, "mean_from_the_stack_with_no_layer": 0.133}, "r2SCAN": {"vacuum_step_hafnia_less_silica_eV": -3.084, "slab_gap_eV": 2.844, "highest_filled_state_shares": {"O": 0.9, "Si": 0.02, "Hf": 0.0, "Lu": 0.08, "B": 0.0}, "lowest_empty_state_shares": {"O": 0.39, "Si": 0.0, "Hf": 0.56, "Lu": 0.03, "B": 0.01}, "threshold_shift_V": 1.623, "largest_force_left_eV_per_angstrom": 0.102, "dopants": {"B": {"effective_coordination_number": 2.94, "oxygen_bond_angstrom": 1.374, "share_of_its_oxygens_on_Si": 0.08, "share_of_its_oxygens_on_Hf": 0.83}, "Lu": {"effective_coordination_number": 4.29, "oxygen_bond_angstrom": 2.15, "share_of_its_oxygens_on_Si": 0.44, "share_of_its_oxygens_on_Hf": 0.5}}, "Si_O_Si_bridges": 43, "oxygens_on_one_Si": 10, "O_O_bonds": 0}, "structure_from_the_learned_potentials": {"cell_angstrom": [10.5, 10.5, 29.0], "elements": "O Si O O O O O O O O O O O Si Si Si O O Si Si O O O O Si Si O Si Si O Si O Si O O O O Si O Si Si O O O Si O O O O O Si O O O O O O O Si O Si O Si O O Si Si Si Si O O O Hf O O Hf Hf O O O O O O O O O O O O Hf O O O Hf O Hf O O O O O O Hf O Hf O O Hf Hf Hf O O Hf O O O Hf Hf O O O O Hf O Hf Hf O Hf O Hf O Hf O O Hf Hf O O O Hf O O O Hf O O Lu Lu B B O Lu B O B O O Lu O O O O O O", "tags": "01100111000100001100110111110001100100111000001010010110000111100011001111121122222111212221111211212221112211212222112211212122112221122211121211111111111111111111", "positions_angstrom": [[9.02, 7.674, 6.116], [9.032, 8.689, 12.069], [4.094, 1.508, 11.524], [6.569, 7.898, 8.726], [5.704, 0.952, 7.768], [4.527, 9.438, 11.925], [8.661, 7.973, 13.513], [2.578, 1.977, 9.278], [7.184, 9.766, 6.178], [5.627, 4.313, 5.55], [6.888, 3.154, 7.435], [0.974, 2.939, 11.028], [9.786, 10.264, 6.076], [10.114, 6.482, 6.454], [3.222, 9.884, 6.396], [6.782, 3.162, 5.806], [0.089, 8.448, 11.786], [2.403, 7.434, 12.638], [4.653, 4.762, 6.816], [9.652, 3.538, 6.091], [5.613, 6.05, 10.407], [1.067, 6.401, 10.601], [3.261, 10.345, 7.948], [5.772, 2.64, 9.807], [5.906, 5.385, 11.893], [1.929, 5.751, 9.436], [2.44, 10.093, 10.336], [0.962, 7.077, 12.077], [9.175, 4.836, 8.713], [6.327, 1.685, 5.316], [5.993, 0.391, 6.244], [7.26, 10.369, 10.018], [3.414, 0.022, 11.596], [0.166, 2.249, 5.949], [3.303, 5.57, 6.391], [0.155, 6.131, 13.094], [5.41, 5.811, 7.782], [2.508, 6.942, 6.808], [1.598, 6.554, 18.316], [5.422, 2.424, 11.375], [7.679, 8.904, 9.416], [2.224, 7.022, 8.401], [3.272, 8.268, 6.316], [9.987, 6.098, 8.046], [8.67, 9.215, 6.607], [1.891, 0.118, 5.775], [8.241, 8.133, 10.747], [4.352, 3.371, 7.652], [6.716, 1.614, 11.976], [10.084, 5.055, 5.644], [0.534, 0.724, 6.478], [9.512, 4.336, 10.23], [1.067, 7.062, 6.097], [2.217, 0.108, 12.682], [5.23, 3.873, 12.03], [8.748, 9.251, 8.228], [8.274, 3.358, 5.235], [9.363, 3.619, 7.674], [5.638, 2.512, 8.241], [2.997, 4.66, 10.184], [7.884, 0.781, 11.22], [5.366, 6.346, 13.073], [9.863, 3.113, 11.234], [4.597, 10.316, 5.676], [0.81, 0.624, 8.108], [6.348, 6.304, 8.982], [1.992, 3.368, 9.817], [1.893, 10.111, 14.141], [2.168, 0.381, 8.998], [7.698, 5.417, 8.977], [8.63, 10.265, 12.274], [1.253, 4.391, 8.714], [1.961, 10.144, 19.585], [6.893, 0.842, 19.675], [7.46, 1.152, 15.119], [1.955, 0.816, 23.333], [3.424, 2.455, 18.338], [3.595, 8.808, 20.078], [3.704, 7.214, 23.764], [3.704, 10.022, 23.705], [7.203, 10.023, 23.713], [7.206, 1.965, 23.763], [3.704, 4.772, 23.71], [6.929, 3.529, 20.038], [7.063, 8.596, 20.135], [5.252, 8.81, 18.077], [8.944, 4.819, 21.757], [7.966, 7.036, 15.902], [8.953, 7.54, 21.949], [8.954, 0.818, 23.335], [5.453, 10.067, 21.751], [8.589, 9.37, 17.821], [1.303, 1.005, 14.786], [5.52, 4.8, 19.497], [0.331, 8.954, 20.003], [1.955, 6.066, 23.337], [2.414, 9.294, 17.772], [5.996, 0.967, 16.984], [8.943, 10.067, 21.751], [5.265, 3.327, 18.06], [7.202, 4.774, 23.718], [5.453, 4.818, 21.756], [5.456, 0.817, 23.336], [3.659, 3.622, 20.08], [8.478, 5.43, 17.15], [8.568, 3.613, 18.055], [3.704, 1.962, 23.763], [0.205, 3.403, 22.237], [3.437, 7.618, 18.225], [2.036, 4.98, 19.695], [1.952, 4.814, 21.754], [0.012, 5.07, 17.339], [3.706, 8.652, 22.234], [1.955, 2.288, 21.945], [5.454, 7.539, 21.951], [1.952, 10.063, 21.75], [5.556, 9.965, 19.736], [8.942, 8.376, 19.499], [0.202, 10.022, 23.702], [0.205, 7.214, 23.763], [6.468, 5.953, 17.962], [1.393, 1.437, 18.908], [0.205, 8.651, 22.233], [6.204, 9.549, 15.662], [7.204, 3.408, 22.24], [0.049, 2.971, 18.21], [7.206, 7.216, 23.765], [3.705, 3.403, 22.237], [2.061, 3.853, 18.046], [7.104, 2.233, 18.387], [0.206, 1.963, 23.762], [8.953, 6.069, 23.34], [5.457, 2.29, 21.951], [0.379, 3.819, 20.023], [9.637, 8.433, 15.254], [5.455, 6.068, 23.341], [8.954, 2.291, 21.949], [0.203, 4.773, 23.708], [9.056, 1.252, 17.844], [6.203, 7.68, 16.675], [3.956, 0.647, 19.023], [1.954, 7.537, 21.947], [0.187, 7.26, 16.493], [7.204, 8.657, 22.237], [0.543, 2.546, 16.244], [0.725, 9.04, 14.355], [8.802, 5.412, 13.519], [4.169, 7.98, 13.306], [9.088, 0.018, 17.225], [0.598, 6.312, 17.355], [9.519, 3.275, 12.855], [9.223, 2.29, 14.773], [6.635, 0.412, 15.842], [9.033, 1.804, 10.712], [1.596, 1.758, 15.861], [7.482, 5.197, 12.055], [8.587, 4.263, 15.392], [4.095, 10.254, 16.607], [4.311, 7.235, 16.403], [9.552, 10.354, 15.959], [2.851, 1.649, 16.488], [3.864, 6.09, 19.469], [3.283, 9.577, 14.813], [8.989, 6.661, 18.731]]}, "structure_after_r2SCAN": {"cell_angstrom": [10.5, 10.5, 29.0], "elements": "O Si O O O O O O O O O O O Si Si Si O O Si Si O O O O Si Si O Si Si O Si O Si O O O O Si O Si Si O O O Si O O O O O Si O O O O O O O Si O Si O Si O O Si Si Si Si O O O Hf O O Hf Hf O O O O O O O O O O O O Hf O O O Hf O Hf O O O O O O Hf O Hf O O Hf Hf Hf O O Hf O O O Hf Hf O O O O Hf O Hf Hf O Hf O Hf O Hf O O Hf Hf O O O Hf O O O Hf O O Lu Lu B B O Lu B O B O O Lu O O O O O O", "tags": "01100111000100001100110111110001100100111000001010010110000111100011001111121122222111212221111211212221112211212222112211212122112221122211121211111111111111111111", "positions_angstrom": [[9.02, 7.674, 6.116], [9.038, 8.711, 12.019], [4.102, 1.544, 11.515], [6.569, 7.898, 8.726], [5.704, 0.952, 7.768], [4.525, 9.503, 11.989], [8.652, 7.994, 13.461], [2.594, 1.974, 9.277], [7.184, 9.766, 6.178], [5.627, 4.313, 5.55], [6.888, 3.154, 7.435], [0.994, 2.933, 11.013], [9.786, 10.264, 6.076], [10.114, 6.482, 6.454], [3.222, 9.884, 6.396], [6.782, 3.162, 5.806], [0.097, 8.482, 11.75], [2.412, 7.535, 12.635], [4.653, 4.762, 6.816], [9.652, 3.538, 6.091], [5.604, 6.061, 10.41], [1.096, 6.405, 10.612], [3.261, 10.345, 7.948], [5.784, 2.67, 9.806], [5.902, 5.396, 11.882], [1.943, 5.75, 9.432], [2.46, 10.095, 10.34], [0.988, 7.127, 12.054], [9.175, 4.836, 8.713], [6.327, 1.685, 5.316], [5.993, 0.391, 6.244], [7.244, 10.377, 10.0], [3.415, 0.066, 11.587], [0.166, 2.249, 5.949], [3.303, 5.57, 6.391], [0.197, 6.201, 13.107], [5.41, 5.811, 7.782], [2.508, 6.942, 6.808], [1.562, 6.629, 18.262], [5.436, 2.444, 11.364], [7.669, 8.911, 9.394], [2.224, 7.022, 8.401], [3.272, 8.268, 6.316], [9.987, 6.098, 8.046], [8.67, 9.215, 6.607], [1.891, 0.118, 5.775], [8.243, 8.144, 10.724], [4.352, 3.371, 7.652], [6.725, 1.621, 11.96], [10.084, 5.055, 5.644], [0.534, 0.724, 6.478], [9.519, 4.346, 10.236], [1.067, 7.062, 6.097], [2.2, 0.223, 12.658], [5.242, 3.882, 12.052], [8.748, 9.251, 8.228], [8.274, 3.358, 5.235], [9.363, 3.619, 7.674], [5.638, 2.512, 8.241], [3.013, 4.664, 10.181], [7.883, 0.79, 11.184], [5.353, 6.349, 13.069], [9.887, 3.105, 11.196], [4.597, 10.316, 5.676], [0.81, 0.624, 8.108], [6.348, 6.304, 8.982], [2.015, 3.373, 9.8], [1.855, 10.173, 14.086], [2.168, 0.381, 8.998], [7.698, 5.417, 8.977], [8.639, 10.284, 12.245], [1.256, 4.395, 8.716], [1.905, 10.229, 19.528], [6.807, 0.953, 19.616], [7.437, 1.218, 15.077], [1.89, 0.947, 23.29], [3.388, 2.544, 18.29], [3.545, 8.896, 20.042], [3.639, 7.346, 23.722], [3.639, 10.152, 23.663], [7.138, 10.154, 23.67], [7.14, 2.096, 23.721], [3.639, 4.903, 23.668], [6.865, 3.64, 20.002], [7.004, 8.702, 20.111], [5.212, 8.886, 18.038], [8.879, 4.95, 21.714], [7.913, 7.115, 15.86], [8.888, 7.671, 21.907], [8.888, 0.949, 23.293], [5.388, 10.198, 21.709], [8.482, 9.471, 17.816], [1.242, 1.046, 14.774], [5.476, 4.907, 19.429], [0.272, 9.051, 19.97], [1.889, 6.197, 23.295], [2.378, 9.374, 17.732], [5.928, 1.088, 16.911], [8.878, 10.198, 21.708], [5.209, 3.43, 18.019], [7.137, 4.905, 23.676], [5.388, 4.949, 21.713], [5.39, 0.948, 23.294], [3.597, 3.712, 20.044], [8.446, 5.498, 17.08], [8.504, 3.71, 18.043], [3.639, 2.094, 23.72], [0.14, 3.534, 22.195], [3.398, 7.697, 18.156], [1.988, 5.058, 19.642], [1.887, 4.945, 21.712], [-0.033, 5.118, 17.349], [3.641, 8.783, 22.192], [1.89, 2.419, 21.903], [5.389, 7.67, 21.909], [1.886, 10.194, 21.707], [5.497, 10.056, 19.69], [8.885, 8.456, 19.465], [0.137, 10.153, 23.66], [0.14, 7.346, 23.72], [6.426, 6.038, 17.911], [1.324, 1.512, 18.87], [0.14, 8.782, 22.19], [6.141, 9.645, 15.625], [7.139, 3.539, 22.197], [-0.006, 3.05, 18.174], [7.141, 7.347, 23.723], [3.64, 3.534, 22.194], [2.015, 3.924, 18.015], [7.04, 2.335, 18.324], [0.141, 2.094, 23.719], [8.888, 6.2, 23.298], [5.392, 2.421, 21.908], [0.335, 3.898, 19.993], [9.616, 8.467, 15.179], [5.39, 6.198, 23.298], [8.889, 2.422, 21.906], [0.138, 4.904, 23.666], [8.984, 1.335, 17.771], [6.167, 7.767, 16.62], [3.885, 0.739, 19.006], [1.889, 7.668, 21.905], [0.118, 7.277, 16.442], [7.139, 8.788, 22.194], [0.523, 2.612, 16.225], [0.691, 9.1, 14.303], [8.851, 5.406, 13.453], [4.189, 8.015, 13.344], [9.014, 0.085, 17.183], [0.549, 6.361, 17.326], [9.552, 3.29, 12.824], [9.238, 2.3, 14.726], [6.585, 0.505, 15.789], [9.044, 1.805, 10.689], [1.562, 1.813, 15.832], [7.48, 5.218, 12.036], [8.609, 4.309, 15.367], [4.049, 10.342, 16.553], [4.272, 7.321, 16.345], [9.508, 10.375, 15.936], [2.812, 1.718, 16.454], [3.815, 6.177, 19.411], [3.227, 9.653, 14.795], [8.948, 6.763, 18.672]]}, "run_times": ["melt and quench of 2 cells with the learned potential PET-MAD, 64 runs (164 atoms): 3,859 to 5,714 s each on 4 vCPUs (AMD EPYC, Intel Xeon).", "r²SCAN relaxation, 127 runs (164 atoms): 118 to 786 s each on 16 vCPUs (AMD EPYC, Intel Xeon).", "HSE06 single point, 4 runs (164 atoms): 453 to 815 s each on 16 vCPUs (AMD EPYC, Intel Xeon)."]}